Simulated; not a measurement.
{"formula": "Al2O3", "crystal": "Al2O3", "space_group": "R-3c", "property": "how much a point defect lowers the lattice thermal conductivity", "of": {"defect": "V on Al's site", "site": "12c (0, 0, 0.1482)", "charge": 0, "unpaired_electrons": 2, "guest's_distance_from_that_site_in_r²SCAN_Å": 0.02, "masses_amu": {"V": 50.9, "Al": 27.0}, "1e20_per_cm3_as_percent_of_the_atoms": 0.085}, "series": ["Defects on Al's site in Al2O3, at a charge of 0, as scatterers of heat", "V on Al's site in Al2O3, at each charge, as a scatterer of heat", "V on Al's site in different crystals, at a charge of 0, as a scatterer of heat"], "method": {"programs": "VASP 6.6.1 for the forces, phono3py 4.13 for three-phonon scattering and the Boltzmann equation, FourPhonon 1.3 for four-phonon scattering, and our own scripts for the sum over the three lowest branches, isotope scattering (by Tamura's formula), relaxations, force constants and T-matrix", "steps": ["The defect's spin and starting structure were taken from a separate search of ours in VASP, among several structures. By that search's energies in r²SCAN, set against HSE06's band edges, this is its stable charge for Fermi levels from 3.06 to 5.22 eV above the valence-band top, in a gap of 8.11 eV.", "It was relaxed in r²SCAN in supercells of 80 and 160 sites, and from r²SCAN's structure in HSE06 and in PBEsol in 80, each at that method's own lattice constants, with its spin held. Its distances and stretching constants are given for the large supercell in r²SCAN, and for the small one in the other two. ", "In each of those, force constants were calculated for the guest and its first neighbours, and for any far-moved or spin-bearing atoms and their neighbours, by moves of ±0.02 Å, with symmetry used for equivalent atoms. In r²SCAN's small supercell that was done for the nearest 11 atoms, out to about the second neighbours, and every method takes the outer ones' part from there. HSE06 and PBEsol take the change from the small supercell to the large one from r²SCAN. Further out, to about 8 Å, the change in the force constants comes from the defect's strain and the pure crystal's third-order constants.", "Each phonon's rate of scattering is the T-matrix's, which holds to all orders for one defect in an endless crystal (after Mingo and others, 2010). It's averaged over the defect's orientations, multiplied by the concentration, and added to the phonon's other rates. A rate that is given for a frequency is a weighted mean over the phonons within about 12% of it, each scaled to it as the fourth power (or within about 20% and as the square, for the pure crystal's). So near a sharp resonance it can be far from the rate at that very frequency. Mass and bonds interfere, so their separate parts don't add up to the whole. A resonance here is a frequency at which one scattering channel's phase shift rises through an odd multiple of π/2, where that channel scatters as strongly as it can. It may be sharp or very broad, and is counted only if the shift goes on by at least 0.1π before it falls back. The shifts are found with the crystal's spectrum smoothed over about 0.2% of its highest frequency, so a resonance that needs a sharper feature of that spectrum, such as a flat band's edge, isn't counted. In 200 tests on coarser grids of frequencies and wavevectors, 96% gave the same result within 3%. In the others the lowest resonance moved by up to 60%, or was found on only one grid.", "The pure crystal was relaxed in each method, at 0 K and with no thermal expansion. HSE06's was relaxed in r²SCAN with the hybrid's change in the forces and stress added, as found in a supercell of 80 atoms.", "Its harmonic force constants come from moving each atom by ±0.02 Å, in r²SCAN in a supercell of 160 atoms. HSE06's and PBEsol's are those, plus the method's own difference from r²SCAN in 80 atoms. Each supercell has one k-point, away from Γ, and a cutoff of 420 eV. The dipoles' long-range part has VASP's Born charges in PBEsol, and the electronic permittivity in r²SCAN from our DFT code. It's multiplied by 1.01 in HSE06 and 0.92 in PBEsol, as fitted to their distant force constants.", "Its third- and fourth-order constants were fitted to the forces in small, randomly shaken supercells, in r²SCAN and in PBEsol. HSE06 has no fit of its own. It takes r²SCAN's, with the third order multiplied by 0.99, the ratio of the two methods' cubic forces in one shaken supercell.", "The conductivity is the lattice's alone, with three-phonon, four-phonon and natural isotope scattering, and is a mean over directions unless one is named. Relaxation times were summed over a mesh of 2,535 wavevectors, except in the three lowest branches, which our own script summed over 6,000 distinct ones that crowd towards Γ. There the three- and four-phonon rates are interpolated, with the three-phonon ones near Γ calculated on meshes two and four times as fine. For longer waves than were calculated, both are taken to fall as the square of the frequency. What the full solution of the Boltzmann equation adds to the relaxation times' result was taken from a mesh of 441 wavevectors, and the tunnelling between branches was added."], "known_error": "This method missed our pass mark against measurements at 300 K. For 11 impurities that give few free carriers, r²SCAN's added thermal resistivity is typically off by a factor of 1.6, either way, where the mark was 1.5. The worst three are off by 2.5 to 3, and the conductivity itself typically by 22%. Of 21 pairs of their samples that differ clearly, 15 are in the right order. A twelfth impurity gave no result. No oxide is in that check. The change in the force constants is cut off beyond the nearest atoms, in every method alike. Against r²SCAN's own forces for a frozen sound wave, on ten dopants, that put the bonds' part of the scattering off by about 10% in the middle of the acoustic band, and by a typical factor of 1.5 (2.7 at worst) at the lowest frequencies tested, either way. Against published calculations of 12 defects, r²SCAN's added resistivity is within 40% for nine. For three shallow dopants it's about two to four times smaller than theirs, which we haven't explained."}, "results": {"r²SCAN": {"mean_conductivity_at_300_K_W_per_m_K": {"pure": 38.8, "1e17 per cm³": 38.8, "1e18 per cm³": 38.8, "1e19 per cm³": 38.4, "1e20 per cm³": 35.4, "1e21 per cm³": 24.8}, "defects_per_cm3_that_lower_it_by": {"a tenth": 1.2e+20, "half": "over 1e21"}, "with_1e20_defects_per_cm3": {"fall_at_300_K_percent": 8.7, "added_thermal_resistivity_at_300_K_m_K_per_kW": 2.5, "conductivity_at_300_K_with_part_of_the_scattering_W_per_m_K": {"the change of mass alone": 36.6, "the change of the bonds alone": 37.3}, "other_conductivities_W_per_m_K": {"across c, at 300 K": {"pure": 38.9, "with_defects": 35.7}, "along c, at 300 K": {"pure": 38.7, "with_defects": 34.9}, "at 200 K": {"pure": 76.0, "with_defects": 64.8}, "at 400 K": {"pure": 26.5, "with_defects": 24.9}, "at 600 K": {"pure": 16.7, "with_defects": 16.2}, "with boundaries that limit free paths to 20 nm, at 300 K": {"pure": 13.3, "with_defects": 12.4}, "with boundaries that limit free paths to 100 nm, at 300 K": {"pure": 22.5, "with_defects": 20.3}, "with boundaries that limit free paths to 1000 nm, at 300 K": {"pure": 32.2, "with_defects": 29.0}}, "below_which_half_of_the_heat_is_carried_by_relaxation_times_at_300_K": {"frequency_THz": {"pure": 5.1}, "free_path_nm": {"pure": 53}}, "mean_scattering_rates_of_phonons_at_300_K_per_ns": {"2 THz": {"by_the_defects": 0.15, "by_their_mass_alone": 0.061, "by_their_bonds_alone": 0.086, "in_the_pure_crystal": 33}, "3 THz": {"by_the_defects": 0.84, "by_their_mass_alone": 0.37, "by_their_bonds_alone": 0.45, "in_the_pure_crystal": 75}, "4 THz": {"by_the_defects": 3.2, "by_their_mass_alone": 1.5, "by_their_bonds_alone": 1.5, "in_the_pure_crystal": 130}, "6 THz": {"by_the_defects": 39, "by_their_mass_alone": 22, "by_their_bonds_alone": 8.8, "in_the_pure_crystal": 260}, "8 THz": {"by_the_defects": 77, "by_their_mass_alone": 60, "by_their_bonds_alone": 23, "in_the_pure_crystal": 360}, "12 THz": {"by_the_defects": 67, "by_their_mass_alone": 30, "by_their_bonds_alone": 52, "in_the_pure_crystal": 350}}}, "lowest_resonance": "none up to 15 THz, below which over 90% of the pure crystal's heat is carried", "the_guest's_neighbours": [{"to": "3 O", "distance_Å": 1.94, "stretching_constant_eV_per_Å2": 8.7}, {"to": "3 O", "distance_Å": 2.04, "stretching_constant_eV_per_Å2": 5.6}], "Al's_neighbours_in_the_pure_crystal": [{"to": "3 O", "distance_Å": 1.85, "stretching_constant_eV_per_Å2": 6.7}, {"to": "3 O", "distance_Å": 1.97, "stretching_constant_eV_per_Å2": 1.5}], "principal_stiffnesses_against_moving_that_atom_alone_eV_per_Å2": {"V": [23.8, 27.7, 27.7], "Al in the pure crystal": [20.3, 23.0, 23.0]}}, "HSE06": {"mean_conductivity_at_300_K_W_per_m_K": {"pure": 36.7, "1e17 per cm³": 36.7, "1e18 per cm³": 36.6, "1e19 per cm³": 36.4, "1e20 per cm³": 34.0, "1e21 per cm³": 24.6}, "defects_per_cm3_that_lower_it_by": {"a tenth": 1.5e+20, "half": "over 1e21"}, "with_1e20_defects_per_cm3": {"fall_at_300_K_percent": 7.3, "added_thermal_resistivity_at_300_K_m_K_per_kW": 2.1, "conductivity_at_300_K_with_part_of_the_scattering_W_per_m_K": {"the change of mass alone": 34.7, "the change of the bonds alone": 35.5}, "other_conductivities_W_per_m_K": {"across c, at 300 K": {"pure": 36.7, "with_defects": 34.2}, "along c, at 300 K": {"pure": 36.6, "with_defects": 33.6}, "at 200 K": {"pure": 71.3, "with_defects": 62.3}, "at 400 K": {"pure": 25.2, "with_defects": 23.9}, "at 600 K": {"pure": 15.9, "with_defects": 15.5}, "with boundaries that limit free paths to 20 nm, at 300 K": {"pure": 12.9, "with_defects": 12.1}, "with boundaries that limit free paths to 100 nm, at 300 K": {"pure": 21.5, "with_defects": 19.7}, "with boundaries that limit free paths to 1000 nm, at 300 K": {"pure": 30.5, "with_defects": 28.0}}, "below_which_half_of_the_heat_is_carried_by_relaxation_times_at_300_K": {"frequency_THz": {"pure": 5.1}, "free_path_nm": {"pure": 51}}, "mean_scattering_rates_of_phonons_at_300_K_per_ns": {"2 THz": {"by_the_defects": 0.14, "by_their_mass_alone": 0.063, "by_their_bonds_alone": 0.072, "in_the_pure_crystal": 35}, "3 THz": {"by_the_defects": 0.76, "by_their_mass_alone": 0.38, "by_their_bonds_alone": 0.38, "in_the_pure_crystal": 80}, "4 THz": {"by_the_defects": 2.9, "by_their_mass_alone": 1.6, "by_their_bonds_alone": 1.3, "in_the_pure_crystal": 140}, "6 THz": {"by_the_defects": 32, "by_their_mass_alone": 25, "by_their_bonds_alone": 7.4, "in_the_pure_crystal": 280}, "8 THz": {"by_the_defects": 68, "by_their_mass_alone": 59, "by_their_bonds_alone": 19, "in_the_pure_crystal": 380}, "12 THz": {"by_the_defects": 62, "by_their_mass_alone": 29, "by_their_bonds_alone": 49, "in_the_pure_crystal": 380}}}, "lowest_resonance": "none up to 15 THz, below which over 90% of the pure crystal's heat is carried", "the_guest's_neighbours": [{"to": "3 O", "distance_Å": 1.94, "stretching_constant_eV_per_Å2": 8.7}, {"to": "3 O", "distance_Å": 2.03, "stretching_constant_eV_per_Å2": 5.5}], "Al's_neighbours_in_the_pure_crystal": [{"to": "3 O", "distance_Å": 1.85, "stretching_constant_eV_per_Å2": 6.4}, {"to": "3 O", "distance_Å": 1.97, "stretching_constant_eV_per_Å2": 1.4}], "principal_stiffnesses_against_moving_that_atom_alone_eV_per_Å2": {"V": [24.5, 28.2, 28.2], "Al in the pure crystal": [19.9, 22.7, 22.7]}}, "PBEsol": {"mean_conductivity_at_300_K_W_per_m_K": {"pure": 35.9, "1e17 per cm³": 35.9, "1e18 per cm³": 35.9, "1e19 per cm³": 35.5, "1e20 per cm³": 32.6, "1e21 per cm³": 22.3}, "defects_per_cm3_that_lower_it_by": {"a tenth": 1.1e+20, "half": "over 1e21"}, "with_1e20_defects_per_cm3": {"fall_at_300_K_percent": 9.3, "added_thermal_resistivity_at_300_K_m_K_per_kW": 2.9, "conductivity_at_300_K_with_part_of_the_scattering_W_per_m_K": {"the change of mass alone": 33.9, "the change of the bonds alone": 34.3}, "other_conductivities_W_per_m_K": {"across c, at 300 K": {"pure": 36.1, "with_defects": 32.9}, "along c, at 300 K": {"pure": 35.5, "with_defects": 31.9}, "at 200 K": {"pure": 69.5, "with_defects": 58.6}, "at 400 K": {"pure": 24.7, "with_defects": 23.1}, "at 600 K": {"pure": 15.6, "with_defects": 15.0}, "with boundaries that limit free paths to 20 nm, at 300 K": {"pure": 12.7, "with_defects": 11.7}, "with boundaries that limit free paths to 100 nm, at 300 K": {"pure": 21.2, "with_defects": 19.0}, "with boundaries that limit free paths to 1000 nm, at 300 K": {"pure": 29.9, "with_defects": 26.8}}, "below_which_half_of_the_heat_is_carried_by_relaxation_times_at_300_K": {"frequency_THz": {"pure": 5.0}, "free_path_nm": {"pure": 49}}, "mean_scattering_rates_of_phonons_at_300_K_per_ns": {"2 THz": {"by_the_defects": 0.21, "by_their_mass_alone": 0.069, "by_their_bonds_alone": 0.13, "in_the_pure_crystal": 36}, "3 THz": {"by_the_defects": 1.2, "by_their_mass_alone": 0.43, "by_their_bonds_alone": 0.72, "in_the_pure_crystal": 81}, "4 THz": {"by_the_defects": 4.8, "by_their_mass_alone": 1.8, "by_their_bonds_alone": 2.4, "in_the_pure_crystal": 140}, "6 THz": {"by_the_defects": 59, "by_their_mass_alone": 29, "by_their_bonds_alone": 16, "in_the_pure_crystal": 280}, "8 THz": {"by_the_defects": 76, "by_their_mass_alone": 57, "by_their_bonds_alone": 27, "in_the_pure_crystal": 360}, "12 THz": {"by_the_defects": 67, "by_their_mass_alone": 27, "by_their_bonds_alone": 54, "in_the_pure_crystal": 380}}}, "lowest_resonance": "none up to 15 THz, below which over 90% of the pure crystal's heat is carried", "the_guest's_neighbours": [{"to": "3 O", "distance_Å": 1.94, "stretching_constant_eV_per_Å2": 7.7}, {"to": "3 O", "distance_Å": 2.03, "stretching_constant_eV_per_Å2": 5.6}], "Al's_neighbours_in_the_pure_crystal": [{"to": "3 O", "distance_Å": 1.86, "stretching_constant_eV_per_Å2": 6.4}, {"to": "3 O", "distance_Å": 1.97, "stretching_constant_eV_per_Å2": 1.6}], "principal_stiffnesses_against_moving_that_atom_alone_eV_per_Å2": {"V": [23.0, 25.1, 25.1], "Al in the pure crystal": [19.0, 21.7, 21.7]}}}, "agreement": "At 300 K, 1e20 of these defects per cm³ lower the mean conductivity by 8.7% in r²SCAN, 7.3% in HSE06 and 9.3% in PBEsol. So the methods roughly agree on the added resistivity, whose largest value is 1.33 times the smallest. Beside that of the Al that it replaces, the guest's mean stiffness is 20% higher in r²SCAN, 24% higher in HSE06 and 17% higher in PBEsol. In r²SCAN and PBEsol the changes of mass and of the bonds scatter about equally; in HSE06 the change of mass alone scatters more than that of the bonds. None of them has a resonance in the range that was searched.", "structure": {"host": {"cell_in_Å": {"r²SCAN": {"a": 4.754, "c": 12.98}, "HSE06": {"a": 4.751, "c": 12.973}, "PBEsol": {"a": 4.773, "c": 13.008}}, "sites_in_r²SCAN": [["Al", "12c", 0.0, 0.0, 0.1482], ["O", "18e", 0.3063, 0.0, 0.25]], "starting_structure": "a measured one from the Crystallography Open Database"}, "the_guest's_place_in_r²SCAN_as_fractions_of_the_cell": [0.0, 0.0, 0.146], "nearby_atoms_in_r²SCAN_in_Å_from_the_guest_with_x_along_a_and_y_in_the_plane_of_a_and_b": [["V", 0.0, 0.0, 0.0], ["O", 0.97, 1.46, -0.85], ["O", -1.75, 0.11, -0.85], ["O", 0.77, -1.57, -0.85], ["O", 1.49, 0.02, 1.39], ["O", -0.76, 1.28, 1.39], ["O", -0.73, -1.3, 1.39], ["Al", 0.0, 0.0, 2.69], ["Al", -2.39, 1.38, 0.51], ["Al", 0.0, -2.76, 0.51], ["Al", 2.39, 1.38, 0.51]]}, "notes": {"on all the methods": ["These values are for this defect alone, spread at random, with no clusters or precipitates. The higher concentrations may be far more than the crystal can dissolve.", "Scattering by the defect's spin, or by its hopping between equivalent distortions, is left out.", "Spin–orbit coupling is left out.", "In r²SCAN, the added resistivity at 1e20 per cm³ changes by 0.29% without the finest mesh of wavevectors, by relaxation times, and by 8% if the second neighbours' own force constants come from the strain alone.", "One of the pure crystal's shear moduli can be found from its long waves in two ways, which elasticity requires to agree. As speeds of sound, they differ by 7% in r²SCAN, probably from errors in the supercell's most distant force constants. ", "The pure crystal's own force constants and scattering rates were calculated once beforehand, in 304 core-hours, which the runs below leave out."], "on HSE06": ["So these values are from a second study, with LMAXFOCKAE = 4 and PRECFOCK = Normal, which passes our test. The pure crystal's runs have our usual settings."], "on PBEsol": ["Its highest filled level lies only 0.24 eV below the lowest empty one of that spin. The force constants are sensitive to that gap, and phonons may also scatter by exciting the electrons, which is left out."]}, "run_times": ["r²SCAN relaxation in VASP (80 atoms): 476 s on 16 vCPUs (AMD EPYC).", "r²SCAN force constants in VASP, 2 runs (80 atoms): 863 to 2,250 s each on 16 vCPUs (AMD EPYC, Intel Xeon).", "the change in the force constants, and the supercell's stability, 4 runs: 1 to 2 s each on 4 vCPUs (AMD EPYC, Intel Xeon).", "r²SCAN relaxation in VASP (160 atoms): 635 s on 32 vCPUs (AMD EPYC).", "r²SCAN force constants in VASP, 3 runs (160 atoms): 1,440 to 1,987 s each on 32 vCPUs (AMD EPYC, Intel Xeon).", "the T-matrix, and the Boltzmann equation in phono3py, 3 runs: 195 to 213 s each on 16 vCPUs (AMD EPYC, Intel Xeon).", "the scattering's phase shifts, for any resonances, 3 runs: 60 to 72 s each on 16 vCPUs (Intel Xeon).", "HSE06 relaxation in VASP (80 atoms): 6,644 s on 16 vCPUs (AMD EPYC).", "HSE06 single point, with the orbitals' phases, in VASP (80 atoms): 5,988 s on 16 vCPUs (Intel Xeon).", "HSE06 relaxation in VASP (80 atoms): 1,461 s on 32 vCPUs (AMD EPYC).", "HSE06 single point, with the orbitals' phases, in VASP (80 atoms): 1,111 s on 32 vCPUs (AMD EPYC).", "HSE06 force constants in VASP, 3 runs (80 atoms): 6,251 to 7,074 s each on 32 vCPUs (AMD EPYC).", "PBEsol relaxation in VASP (80 atoms): 300 s on 16 vCPUs (AMD EPYC).", "PBEsol force constants in VASP (80 atoms): 1,168 s on 16 vCPUs (Intel Xeon)."]}